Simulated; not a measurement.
{"formula": "Mn2Al3Si3O11(OH)3", "space_group": "P2_1/m", "property": "the elastic constants, and the bulk, shear and Young's moduli, in HSE06", "method": {"name": "small strains in HSE06, starting from the crystal as relaxed in HSE06", "program": "dft", "run_in": "HSE06", "as_run": ["The DFT code strained the relaxed crystal in HSE06. Its stresses aren't corrected for its coarse k-mesh, since we make no such correction for a magnetic insulator."], "in_general": "The crystal is relaxed in HSE06, with D3 dispersion if its ground state is in HSE06+D3 or has layers, chains or molecules, and strained slightly along each independent direction, in its magnetic order. Each cell's atoms are relaxed on a coarse k-mesh, and r²SCAN's change of stress on a fine one corrects for that, except in magnetic, correlated or nearly gapless insulators. The moduli are Hill's means at 0 K. The DFT code relaxes the crystal and each strained cell's atoms, and gives the stresses. Our own scripts combine them and fit the constants.", "caveats": ["This is ideal sursassite. The mineral also holds some Ca, Mg and Fe."]}, "notes": ["The DFT code strained the relaxed crystal in HSE06. Its stresses aren't corrected for its coarse k-mesh, since we make no such correction for a magnetic insulator."], "values": {"bulk_modulus_in_HSE06_in_GPa": 139, "shear_modulus_in_HSE06_in_GPa": 82, "Young's_modulus_in_HSE06_in_GPa": 205}, "structure": {"cell": {"a": 8.664, "b": 5.753, "c": 9.69, "beta": 109.32}, "sites": [["Mn", "2e", 0.2493, 0.25, 0.3273], ["Mn", "2e", 0.3342, 0.25, 0.6885], ["Al", "2a", 0, 0, 0], ["Al", "2b", 0.5, 0, 0], ["Al", "2c", 0, 0, 0.5], ["H", "2e", 0.054, 0.25, 0.7309], ["H", "2e", 0.2067, 0.25, 0.9687], ["H", "2e", 0.4497, 0.25, 0.1758], ["Si", "2e", 0.6579, 0.25, 0.489], ["Si", "2e", 0.7071, 0.25, 0.8065], ["Si", "2e", 0.807, 0.25, 0.1938], ["O", "2e", 0.0601, 0.25, 0.6307], ["O", "2e", 0.0875, 0.25, 0.9243], ["O", "2e", 0.4135, 0.25, 0.0673], ["O", "2e", 0.4955, 0.25, 0.3514], ["O", "2e", 0.571, 0.25, 0.892], ["O", "2e", 0.5925, 0.25, 0.6324], ["O", "2e", 0.9126, 0.25, 0.0825], ["O", "2e", 0.9486, 0.25, 0.3603], ["O", "4f", 0.1853, 0.5163, 0.1678], ["O", "4f", 0.2275, 0.5134, 0.4994], ["O", "4f", 0.3087, 0.5224, 0.8329]], "relaxed_in": "HSE06", "starting_structure": "a measured one from the Crystallography Open Database"}, "notes_on_the_results": {"notes": ["Elastic constants in GPa (atoms relaxed under strains of about 1%, x along a and y in the plane of a and b): C₁₁ = 220, C₁₂ = 90.1, C₁₃ = 82.8, C₂₂ = 293, C₂₃ = 64.2, C₃₃ = 277, C₄₄ = 63.9, C₅₅ = 82.8, C₆₆ = 92.2, C₁₅ = 24.2, C₂₅ = 18.5, C₃₅ = −1.7, C₄₆ = 17.1.", "A polycrystal, by Hill's mean: bulk modulus 139 GPa, shear modulus 81.6 GPa, Young's modulus 205 GPa, Poisson's ratio 0.25."]}, "run_times": {"this_calculation": ["HSE06 relaxation in a fixed cell for the elastic constants, 9 runs (50 atoms, 8 k-points, spin-polarised): from 72 s to 2.3 min (both of those: 6 steps) on 16 vCPUs, summing to 16 min."]}}